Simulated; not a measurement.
{"material": "amorphous SiO₂/largely crystalline HfO₂ with an oxide layer of 75% Pr and 25% Sc", "family": "dipole layers between amorphous silica and largely crystalline hafnia", "design": {"dopant": "Pr", "codopant": "Sc", "share": 25}, "added_cations_1e14_per_cm2": {"Pr": 5.44, "Sc": 1.81}, "method": "Learned potentials made this structure. NEP89 quenched the two films, and PET-MAD relaxed them, and then, with every mass set to 25 u, melted the middle of the stack at 5000 K, held it at 3200 K for 4.5 ps, cooled it to 1400 K in 9 ps and then to 100 K, and relaxed it. r²SCAN in our DFT code at 500 eV (PAW, Γ point, dipole correction) then relaxed it for up to 12 steps, towards 0.12 eV/Å. Atoms tagged 0 stayed where the potentials put them, and those tagged 2 moved as one body. The undoped stacks' and crystalline oxides' values were calculated beforehand in our DFT code, with the same PAW files. A threshold shift is the vacuum step of a blank, which is the same stack with a layer of HfO₂, less this stack's. The learned potential is poor for open 4f shells, so it melted La in place of Pr, and only the DFT relaxation tells the two apart. There Pr is trivalent, with its 4f electrons held in the core, so their levels are left out of the gap.", "check_against_measurements": "This method missed its check: for six elements, differences between mean shifts were 0.32 V off, where 0.25 was allowed and predicting no change gives 0.44. That supports a large change's direction, and not its size. The other quantities are unchecked. No measured shift was compared for Pr. Measured with Sc alone, in other stacks: −0.05 V for a whole film of its oxide, with fixed charge taken out (Adachi et al., ECS Transactions 11(4), 157, 2007).", "limits": "There is no silicon channel, gate metal or fixed charge, and the layer was put at the interface by hand. The potentials have no explicit long-range electrostatics. PET-MAD's energies favour large dipoles more than r²SCAN's do, so it probably exaggerates differences between layers. The slab's free faces can set its gap. The melt's height is fixed by an assumed volume for each oxide, which the added thickness mostly repeats.", "note": "This is one small glass. Its step scatters from glass to glass by 0.6 to 1.2 V, depending on the layer, so only the mean of many is a prediction. A state's shares are as our DFT code divides it among the atoms, and another division would give other shares.", "caution": "Some of these results are doubtful; see the notes after them.", "zero_of_the_shifts": "The blank only adds HfO₂ to HfO₂, which should shift nothing, yet its vacuum step lies 0.26 ± 0.05 V from that of the stack with no layer, for an unknown cause. So the zero of these shifts is unsure by about that much, and those from the blank were mostly more negative than the measured ones.", "threshold_shift_of_all_cells_V": {"mean": -0.651, "standard_error": 0.072, "cells": 128, "mean_from_the_stack_with_no_layer": -0.387}, "r2SCAN": {"vacuum_step_hafnia_less_silica_eV": -0.975, "slab_gap_eV": 4.072, "highest_filled_state_shares": {"Si": 0.01, "O": 0.95, "Hf": 0.02, "Sc": 0.01, "Pr": 0.02}, "lowest_empty_state_shares": {"Si": 0.02, "O": 0.51, "Hf": 0.41, "Sc": 0.02, "Pr": 0.05}, "threshold_shift_V": -0.877, "largest_force_left_eV_per_angstrom": 0.086, "dopants": {"Pr": {"effective_coordination_number": 4.98, "oxygen_bond_angstrom": 2.382, "share_of_its_oxygens_on_Si": 0.36, "share_of_its_oxygens_on_Hf": 0.73}, "Sc": {"effective_coordination_number": 4.94, "oxygen_bond_angstrom": 2.041, "share_of_its_oxygens_on_Si": 0.0, "share_of_its_oxygens_on_Hf": 1.0}}, "Si_O_Si_bridges": 44, "oxygens_on_one_Si": 8, "O_O_bonds": 0}, "structure_from_the_learned_potentials": {"cell_angstrom": [10.5, 10.5, 29.0], "elements": "Si Si Si O O O O O Si O O O O O O O O O Si O Si O O O Si O O O O O Si O Si O O Si Si O Si Si Si O O O Si O O O Si O O Si O Si Si O O O O O O O O Si O O O Si Si O Si Si Hf O O Hf Hf O Hf O O O O O O Hf O Hf O Hf Hf O O Hf Hf O O O O Hf O O Hf O O O O Hf Hf Hf O Hf O O O O O Hf O O O O O Hf O Hf Hf O Hf O O O Hf O Hf O O O O O Hf O O O O Sc O O Pr O O O Pr Pr O O O O Sc Pr O O Pr Pr", "tags": "10100011001001011011010010101011010110001111011001101101000110010101100012212221222112122222121212221112112111221111212111212122111122222121112111111111111111111111", "positions_angstrom": [[6.12, 7.922, 11.057], [5.356, 6.507, 5.716], [5.449, 1.804, 9.015], [4.18, 5.397, 5.555], [1.628, 4.806, 5.483], [1.114, 8.47, 7.65], [4.744, 2.875, 9.966], [2.739, 1.904, 12.336], [8.049, 5.33, 5.928], [6.78, 2.412, 8.381], [1.825, 1.056, 9.912], [6.089, 2.103, 5.864], [2.906, 4.525, 7.779], [5.728, 6.76, 12.141], [0.042, 10.028, 5.851], [6.576, 4.623, 10.88], [7.549, 7.208, 10.722], [6.75, 5.894, 5.123], [2.848, 5.606, 9.01], [6.099, 9.38, 11.84], [1.043, 8.726, 6.058], [5.33, 8.15, 9.684], [2.514, 9.02, 5.499], [9.442, 9.755, 8.184], [0.465, 1.783, 9.346], [4.476, 9.098, 7.402], [1.107, 0.006, 12.29], [7.927, 3.803, 6.436], [9.318, 9.193, 12.261], [8.487, 1.21, 6.633], [0.268, 4.595, 10.324], [9.691, 1.354, 10.234], [0.017, 8.71, 8.808], [1.347, 6.82, 15.047], [3.513, 2.834, 5.842], [2.273, 0.673, 11.382], [7.153, 5.919, 11.704], [0.571, 7.324, 5.397], [4.574, 1.642, 6.215], [4.758, 7.742, 8.236], [4.157, 2.487, 12.89], [8.777, 1.64, 13.769], [3.59, 10.209, 11.232], [3.934, 2.75, 14.423], [0.358, 5.767, 5.836], [0.799, 3.33, 9.464], [0.666, 9.046, 10.251], [5.62, 6.753, 7.299], [9.351, 6.058, 8.362], [0.019, 4.313, 11.859], [9.324, 5.009, 9.592], [4.083, 9.208, 5.821], [4.088, 5.342, 10.048], [1.877, 8.116, 14.136], [9.804, 0.37, 7.055], [9.617, 7.441, 9.09], [4.896, 7.964, 5.097], [0.142, 5.61, 7.457], [4.504, 1.344, 7.82], [5.877, 0.597, 10.035], [1.14, 7.947, 12.684], [0.369, 1.413, 7.76], [4.37, 0.25, 5.398], [4.995, 4.256, 10.767], [9.456, 5.36, 5.101], [1.49, 5.664, 9.9], [3.315, 7.041, 8.402], [0.356, 9.083, 11.849], [5.124, 0.114, 11.396], [8.207, 6.273, 7.248], [3.06, 4.377, 6.156], [7.349, 2.369, 6.845], [8.276, 0.855, 15.63], [9.96, 5.197, 23.847], [6.464, 8.004, 23.902], [7.958, 4.869, 19.748], [1.214, 9.155, 23.471], [9.962, 10.447, 23.848], [8.211, 3.905, 23.476], [3.061, 9.266, 19.926], [1.212, 7.686, 22.081], [1.211, 5.161, 21.889], [2.961, 5.198, 23.843], [3.101, 4.1, 19.715], [6.316, 4.2, 18.729], [2.962, 1.322, 22.373], [2.861, 1.211, 20.261], [8.214, 9.154, 23.476], [6.459, 2.755, 23.903], [6.461, 1.318, 22.378], [1.212, 3.906, 23.471], [8.21, 2.434, 22.089], [8.554, 0.623, 17.766], [2.963, 6.572, 22.373], [9.991, 2.121, 18.161], [4.72, 10.411, 21.89], [3.467, 8.143, 14.093], [2.963, 8.008, 23.898], [4.718, 5.162, 21.891], [4.712, 3.905, 23.473], [4.489, 1.628, 18.276], [8.718, 3.101, 19.263], [1.295, 10.206, 19.783], [8.213, 7.684, 22.087], [10.005, 2.047, 16.144], [1.281, 0.965, 18.157], [8.211, 5.158, 21.893], [4.832, 2.254, 16.318], [1.384, 5.37, 19.625], [4.647, 0.148, 19.683], [4.715, 7.686, 22.085], [9.96, 1.319, 22.376], [2.997, 6.556, 20.213], [3.903, 0.568, 15.677], [7.484, 9.66, 15.006], [10.019, 0.872, 20.136], [8.211, 10.409, 21.893], [8.127, 0.169, 19.697], [6.462, 5.196, 23.85], [9.981, 6.157, 20.105], [6.486, 6.208, 20.378], [9.547, 7.874, 16.68], [1.21, 10.411, 21.889], [1.028, 7.992, 16.769], [9.965, 8.007, 23.899], [3.706, 7.786, 18.639], [4.716, 9.155, 23.474], [1.21, 2.434, 22.082], [2.634, 2.528, 18.669], [4.824, 6.29, 18.038], [7.994, 8.815, 19.481], [2.804, 2.967, 16.741], [6.464, 6.569, 22.377], [4.713, 2.436, 22.083], [9.961, 6.57, 22.374], [6.463, 10.445, 23.852], [2.964, 10.448, 23.841], [8.134, 6.001, 18.153], [2.96, 2.758, 23.897], [2.991, 8.51, 16.972], [6.58, 5.414, 16.855], [0.825, 3.612, 18.701], [9.962, 2.757, 23.9], [5.167, 9.221, 18.432], [1.185, 9.319, 15.062], [9.202, 7.586, 18.681], [4.487, 3.934, 12.269], [1.642, 6.322, 17.853], [2.88, 4.946, 15.436], [8.148, 5.678, 12.89], [1.277, 3.665, 14.592], [6.702, 1.876, 15.903], [8.313, 7.406, 14.74], [4.99, 9.045, 15.641], [8.135, 5.11, 15.584], [6.334, 7.132, 15.834], [5.108, 4.272, 16.114], [0.529, 8.717, 18.729], [4.883, 5.156, 19.743], [1.743, 1.428, 15.13], [6.409, 0.992, 20.247], [5.293, 1.323, 12.49], [9.581, 3.962, 13.989], [8.329, 0.679, 11.811]]}, "structure_after_r2SCAN": {"cell_angstrom": [10.5, 10.5, 29.0], "elements": "Si Si Si O O O O O Si O O O O O O O O O Si O Si O O O Si O O O O O Si O Si O O Si Si O Si Si Si O O O Si O O O Si O O Si O Si Si O O O O O O O O Si O O O Si Si O Si Si Hf O O Hf Hf O Hf O O O O O O Hf O Hf O Hf Hf O O Hf Hf O O O O Hf O O Hf O O O O Hf Hf Hf O Hf O O O O O Hf O O O O O Hf O Hf Hf O Hf O O O Hf O Hf O O O O O Hf O O O O Sc O O Pr O O O Pr Pr O O O O Sc Pr O O Pr Pr", "tags": "10100011001001011011010010101011010110001111011001101101000110010101100012212221222112122222121212221112112111221111212111212122111122222121112111111111111111111111", "positions_angstrom": [[6.16, 7.85, 11.045], [5.356, 6.507, 5.716], [5.471, 1.767, 9.012], [4.18, 5.397, 5.555], [1.628, 4.806, 5.483], [1.114, 8.47, 7.65], [4.769, 2.814, 9.992], [2.872, 1.864, 12.315], [8.049, 5.33, 5.928], [6.78, 2.412, 8.381], [1.866, 1.08, 9.902], [6.089, 2.103, 5.864], [2.906, 4.525, 7.779], [5.805, 6.682, 12.129], [0.042, 10.028, 5.851], [6.616, 4.601, 10.784], [7.599, 7.175, 10.691], [6.75, 5.894, 5.123], [2.867, 5.601, 9.01], [6.215, 9.334, 11.787], [1.043, 8.726, 6.058], [5.348, 8.102, 9.689], [2.514, 9.02, 5.499], [9.442, 9.755, 8.184], [0.466, 1.756, 9.361], [4.476, 9.098, 7.402], [1.218, -0.027, 12.261], [7.927, 3.803, 6.436], [9.601, 8.909, 12.404], [8.487, 1.21, 6.633], [0.294, 4.594, 10.295], [9.728, 1.27, 10.269], [0.017, 8.71, 8.808], [2.096, 6.778, 14.82], [3.513, 2.834, 5.842], [2.368, 0.662, 11.345], [7.235, 5.85, 11.648], [0.571, 7.324, 5.397], [4.574, 1.642, 6.215], [4.758, 7.742, 8.236], [4.307, 2.421, 12.853], [8.975, 1.516, 13.716], [3.673, 10.189, 11.151], [4.161, 2.588, 14.406], [0.358, 5.767, 5.836], [0.757, 3.315, 9.431], [0.717, 9.019, 10.229], [5.62, 6.753, 7.299], [9.351, 6.058, 8.362], [0.143, 4.328, 11.837], [9.332, 5.018, 9.599], [4.083, 9.208, 5.821], [4.097, 5.295, 10.046], [2.408, 8.163, 13.963], [9.804, 0.37, 7.055], [9.615, 7.445, 9.081], [4.896, 7.964, 5.097], [0.142, 5.61, 7.457], [4.504, 1.344, 7.82], [5.934, 0.524, 9.958], [1.611, 7.934, 12.543], [0.369, 1.413, 7.76], [4.37, 0.25, 5.398], [5.037, 4.222, 10.747], [9.456, 5.36, 5.101], [1.496, 5.667, 9.863], [3.315, 7.041, 8.402], [0.604, 8.976, 11.851], [5.214, 0.056, 11.337], [8.207, 6.273, 7.248], [3.06, 4.377, 6.156], [7.349, 2.369, 6.845], [8.605, 0.662, 15.584], [10.358, 4.908, 23.728], [6.861, 7.715, 23.783], [8.334, 4.621, 19.61], [1.611, 8.866, 23.352], [10.36, 10.158, 23.729], [8.608, 3.615, 23.357], [3.478, 9.047, 19.773], [1.61, 7.396, 21.962], [1.608, 4.872, 21.77], [3.358, 4.908, 23.724], [3.47, 3.882, 19.63], [6.69, 3.952, 18.592], [3.36, 1.032, 22.254], [3.222, 0.945, 20.166], [8.612, 8.865, 23.357], [6.856, 2.465, 23.784], [6.859, 1.029, 22.259], [1.609, 3.616, 23.352], [8.607, 2.144, 21.97], [8.934, 0.325, 17.669], [3.36, 6.282, 22.254], [10.344, 1.863, 18.102], [5.118, 10.121, 21.771], [3.947, 8.521, 13.815], [3.36, 7.718, 23.779], [5.115, 4.872, 21.772], [5.11, 3.616, 23.354], [4.865, 1.491, 18.25], [9.052, 2.824, 19.166], [1.693, 9.937, 19.651], [8.61, 7.395, 21.968], [10.321, 1.83, 16.079], [1.661, 0.717, 18.038], [8.609, 4.869, 21.774], [5.154, 2.125, 16.297], [1.783, 5.152, 19.462], [5.046, -0.042, 19.571], [5.112, 7.396, 21.966], [10.357, 1.03, 22.256], [3.389, 6.346, 20.053], [4.221, 0.455, 15.731], [7.818, 9.508, 14.842], [10.404, 0.579, 20.014], [8.609, 10.12, 21.774], [8.526, -0.176, 19.59], [6.859, 4.906, 23.731], [10.394, 5.91, 19.965], [6.876, 5.943, 20.255], [10.036, 7.55, 16.432], [1.608, 10.121, 21.77], [1.503, 7.791, 16.577], [10.363, 7.717, 23.78], [4.198, 7.594, 18.516], [5.113, 8.866, 23.354], [1.607, 2.145, 21.962], [2.971, 2.296, 18.636], [5.26, 6.06, 17.946], [8.502, 8.474, 19.341], [3.13, 2.805, 16.736], [6.861, 6.279, 22.258], [5.11, 2.146, 21.964], [10.359, 6.281, 22.255], [6.86, 10.156, 23.732], [3.361, 10.158, 23.722], [8.54, 5.726, 18.002], [3.358, 2.468, 23.778], [3.501, 8.205, 16.81], [6.935, 5.258, 16.714], [1.163, 3.353, 18.68], [10.36, 2.467, 23.781], [5.622, 9.055, 18.312], [1.587, 9.221, 14.972], [9.68, 7.269, 18.457], [4.605, 3.896, 12.277], [1.996, 5.997, 17.609], [3.155, 4.748, 15.43], [8.259, 5.566, 12.799], [1.497, 3.516, 14.567], [7.003, 1.604, 15.926], [8.63, 7.243, 14.576], [5.426, 9.011, 15.529], [8.471, 4.954, 15.431], [6.689, 7.002, 15.747], [5.454, 4.126, 15.962], [0.998, 8.448, 18.532], [5.268, 4.894, 19.624], [2.067, 1.281, 15.15], [6.828, 0.694, 20.135], [5.432, 1.265, 12.42], [9.805, 3.752, 13.908], [8.49, 0.355, 11.889]]}, "notes_on_the_results": {"known_limit": "Where our DFT code holds a lanthanide's 4f shell in the core, it uses pslibrary's PAW files with an added f projector. That projector was set by agreement with VASP, so a repeat in VASP isn't wholly independent. "}, "run_times": ["melt and quench of 2 cells with the learned potential PET-MAD, 64 runs (164 atoms): 2,229 to 6,141 s each on 4 vCPUs (AMD EPYC, Intel Xeon).", "r²SCAN relaxation in our DFT code, 128 runs (164 atoms): 141 to 1,591 s each on 16 vCPUs (AMD EPYC, Intel Xeon).", "HSE06 single point in our DFT code, 4 runs (164 atoms): 401 to 1,098 s each on 16 vCPUs (AMD EPYC, Intel Xeon)."]}